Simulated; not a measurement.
{"formula": "Cs2ThI4Br2", "space_group": "C2/m", "property": "Bader charges", "method": {"name": "r²SCAN+rVV10, with Bader's analysis of the density", "program": "our DFT code", "known_error": "In our tests on over 100 crystals, our DFT code's and VASP's mean charges of an element differed by 0.01 e in the median, and by about 0.3 e at most, in perchlorates, where our DFT code's match a calculation with all the electrons."}, "notes": ["A Bader charge is not an oxidation state: in a salt it's usually smaller, and in an alloy it also counts how the atoms share the space.", "Our own script averages the atoms' charges, and gives any maximum of the density on a bond between two like atoms of a non-metal or metalloid to those atoms.", "The values leave out spin–orbit coupling.", "The remaining notes are on the crystal's structure and ground state.", "The gap of a halide in r²SCAN+rVV10 is typically 25 to 35% too narrow, by our tests.", "With spin–orbit coupling a gap in r²SCAN+rVV10 is usually too narrow, so it needn't be nearer the real one than the gap without."], "values": {"mean_charges_e": {"Cs": 0.85, "Th": 2.31, "I": -0.66, "Br": -0.69}, "mean_basin_volumes_Å3": {"Cs": 40.9, "Th": 22.1, "I": 52.1, "Br": 41.5}}, "structure": {"cell": {"a": 13.854, "b": 8.465, "c": 6.773, "beta": 95.39}, "sites": [["Cs", "4i", 0.3404, 0, 0.7243], ["Th", "2a", 0, 0, 0], ["I", "8j", 0.1001, 0.2592, 0.774], ["Br", "4i", 0.1584, 0, 0.2887]], "relaxed_in": "r²SCAN+rVV10", "starting_structure": "a calculated one from the Alexandria database"}, "ground_state": {"method": "r²SCAN+rVV10", "program": "our DFT code", "energy_above_hull_meV_per_atom": 5, "magnetic_order": "none"}, "run_times": {"this_property": ["Our DFT code, r²SCAN+rVV10 single point with Bader charges (9 atoms, 105 k-points): 41 s on 4 vCPUs (Intel Xeon)."]}}